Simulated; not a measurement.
{"material": "amorphous SiO₂/largely crystalline HfO₂ with an oxide layer of 50% Tb and 50% Zr", "family": "dipole layers between amorphous silica and largely crystalline hafnia", "design": {"dopant": "Zr", "codopant": "Tb", "share": 50}, "added_cations_1e14_per_cm2": {"Tb": 3.63, "Zr": 3.63}, "method": "Learned potentials made this structure. NEP89 quenched the two films, and PET-MAD relaxed them, and then, with every mass set to 25 u, melted the middle of the stack at 5000 K, held it at 3200 K for 4.5 ps, cooled it to 1400 K in 9 ps and then to 100 K, and relaxed it. r²SCAN in our DFT code at 500 eV (PAW, Γ point, dipole correction) then relaxed it for up to 12 steps, towards 0.12 eV/Å. Atoms tagged 0 stayed where the potentials put them, and those tagged 2 moved as one body. The undoped stacks' and crystalline oxides' values were calculated beforehand in our DFT code, with the same PAW files. A threshold shift is the vacuum step of a blank, which is the same stack with a layer of HfO₂, less this stack's. The learned potential is poor for open 4f shells, so it melted Y in place of Tb, and only the DFT relaxation tells the two apart. There Tb is trivalent, with its 4f electrons held in the core, so their levels are left out of the gap.", "check_against_measurements": "This method missed its check: for six elements, differences between mean shifts were 0.32 V off, where 0.25 was allowed and predicting no change gives 0.44. That supports a large change's direction, and not its size. The other quantities are unchecked. No measured shift was compared for Tb. No measured shift was compared for Zr.", "limits": "There is no silicon channel, gate metal or fixed charge, and the layer was put at the interface by hand. The potentials have no explicit long-range electrostatics. PET-MAD's energies favour large dipoles more than r²SCAN's do, so it probably exaggerates differences between layers. The slab's free faces can set its gap. The melt's height is fixed by an assumed volume for each oxide, which the added thickness mostly repeats.", "note": "This is one small glass. Its step scatters from glass to glass by 0.6 to 1.2 V, depending on the layer, so only the mean of many is a prediction. A state's shares are as our DFT code divides it among the atoms, and another division would give other shares.", "caution": "Some of these results are doubtful; see the notes after them.", "zero_of_the_shifts": "The blank only adds HfO₂ to HfO₂, which should shift nothing, yet its vacuum step lies 0.26 ± 0.05 V from that of the stack with no layer, for an unknown cause. So the zero of these shifts is unsure by about that much, and those from the blank were mostly more negative than the measured ones.", "threshold_shift_of_all_cells_V": {"mean": -0.348, "standard_error": 0.06, "cells": 125, "mean_from_the_stack_with_no_layer": -0.085}, "r2SCAN": {"vacuum_step_hafnia_less_silica_eV": -0.357, "slab_gap_eV": 3.804, "highest_filled_state_shares": {"O": 0.95, "Si": 0.0, "Hf": 0.05, "Zr": 0.0, "Tb": 0.0}, "lowest_empty_state_shares": {"O": 0.63, "Si": 0.34, "Hf": 0.01, "Zr": 0.01, "Tb": 0.01}, "threshold_shift_V": -1.214, "largest_force_left_eV_per_angstrom": 0.042, "dopants": {"Tb": {"effective_coordination_number": 6.13, "oxygen_bond_angstrom": 2.326, "share_of_its_oxygens_on_Si": 0.29, "share_of_its_oxygens_on_Hf": 0.75}, "Zr": {"effective_coordination_number": 5.43, "oxygen_bond_angstrom": 2.108, "share_of_its_oxygens_on_Si": 0.39, "share_of_its_oxygens_on_Hf": 0.5}}, "Si_O_Si_bridges": 42, "oxygens_on_one_Si": 11, "O_O_bonds": 0}, "structure_from_the_learned_potentials": {"cell_angstrom": [10.5, 10.5, 29.0], "elements": "O Si Si O O Si Si O O Si O O O O O O Si Si O O O O O Si O O O O O Si O O Si Si Si O O O O O Si O Si O O Si O Si O O O O O O Si Si Si O Si O Si O O O O O Si Si Si O O O O O O O Hf O O Hf Hf O Hf O Hf O O Hf O O O Hf O O Hf O Hf O O Hf O O O O Hf O O O Hf Hf O O O Hf O Hf O Hf O O O Hf O Hf O Hf O O O Hf O O Hf O O Hf O Hf O O O Hf O O Zr O O O O Tb O O O O O Zr Tb Zr Tb Tb O Zr O O O O", "tags": "0111011010010010000011001111000001011000110100110100011000110100110110001221211212112121121222211112112222122112222121112112211212111221221121221111111111111111111111", "positions_angstrom": [[3.617, 1.126, 7.273], [0.766, 10.372, 12.34], [8.595, 1.269, 13.011], [10.172, 1.434, 10.195], [2.63, 7.328, 5.446], [6.785, 6.177, 11.634], [3.293, 0.202, 10.794], [6.095, 4.151, 5.683], [7.316, 6.942, 12.949], [1.507, 3.139, 6.069], [9.418, 0.23, 5.9], [1.864, 8.012, 9.957], [2.141, 4.634, 5.83], [0.182, 6.115, 5.892], [6.046, 2.946, 10.129], [10.441, 2.784, 5.736], [6.279, 2.517, 5.873], [1.749, 6.162, 6.222], [7.219, 9.412, 6.751], [8.988, 1.961, 7.823], [3.919, 0.684, 12.216], [7.792, 2.209, 11.928], [2.459, 2.173, 5.172], [8.832, 9.543, 6.852], [6.456, 4.652, 12.145], [4.121, 9.303, 10.313], [9.978, 7.466, 10.801], [1.826, 3.557, 11.992], [9.32, 8.074, 6.456], [2.61, 7.685, 8.542], [4.846, 8.746, 6.213], [6.202, 2.205, 7.472], [6.778, 5.261, 6.673], [7.161, 7.261, 14.52], [9.443, 6.507, 6.828], [0.941, 8.729, 12.53], [9.299, 2.201, 14.154], [1.699, 2.822, 7.664], [9.465, 6.393, 8.459], [7.808, 2.2, 5.421], [0.749, 4.762, 11.862], [5.513, 7.041, 11.057], [3.26, 8.761, 5.989], [10.335, 4.875, 10.488], [5.09, 1.649, 5.156], [9.194, 1.832, 6.198], [3.248, 1.435, 9.703], [1.009, 7.634, 11.306], [9.324, 9.931, 8.351], [7.874, 6.027, 10.474], [3.969, 6.852, 8.855], [2.619, 8.9, 7.467], [6.53, 4.688, 8.173], [1.534, 6.223, 11.922], [6.402, 3.041, 11.724], [3.077, 2.262, 8.3], [6.088, 8.315, 7.119], [6.265, 6.781, 6.629], [9.425, 6.148, 10.041], [10.181, 4.658, 13.08], [3.602, 1.123, 5.642], [5.411, 2.558, 12.945], [8.343, 5.433, 6.329], [1.749, 6.509, 7.83], [6.176, 6.18, 15.332], [6.225, 8.58, 14.768], [5.746, 3.326, 8.55], [9.548, 0.937, 8.921], [4.883, 7.896, 9.833], [5.972, 8.356, 8.752], [3.092, 10.142, 5.139], [4.138, 3.494, 8.4], [4.166, 8.154, 18.411], [0.222, 7.882, 21.837], [0.27, 9.633, 23.792], [2.061, 2.449, 20.197], [1.636, 9.632, 22.317], [1.569, 3.134, 14.966], [10.169, 2.183, 16.538], [6.885, 2.625, 22.336], [10.346, 7.553, 19.641], [5.474, 0.88, 21.847], [8.16, 5.846, 17.121], [2.276, 1.356, 17.359], [9.477, 4.376, 23.428], [1.458, 7.99, 18.11], [8.329, 9.629, 23.858], [8.635, 4.195, 19.757], [0.776, 5.714, 15.505], [7.996, 4.375, 22.049], [3.645, 1.508, 15.002], [6.885, 6.126, 22.335], [3.072, 9.63, 23.852], [8.331, 6.129, 23.857], [1.636, 2.631, 22.315], [6.866, 9.524, 20.177], [3.615, 1.206, 20.096], [2.126, 4.639, 17.73], [8.55, 7.21, 15.34], [6.888, 9.627, 22.331], [2.438, 10.086, 19.834], [7.052, 4.59, 18.332], [5.515, 2.625, 23.808], [5.47, 4.374, 21.849], [1.635, 6.132, 22.317], [2.751, 7.882, 22.033], [8.177, 4.414, 15.581], [8.0, 7.877, 22.044], [9.475, 7.878, 23.427], [5.096, 7.801, 16.442], [9.26, 6.041, 20.194], [5.471, 7.87, 21.849], [8.33, 2.625, 23.861], [9.477, 0.878, 23.426], [5.516, 6.123, 23.808], [2.836, 9.675, 17.851], [0.22, 4.38, 21.836], [5.546, 4.311, 19.673], [1.696, 0.011, 11.018], [9.59, 4.537, 17.992], [0.272, 2.631, 23.793], [2.679, 4.827, 15.718], [4.444, 2.814, 18.974], [4.218, 4.379, 23.43], [5.514, 9.627, 23.798], [2.706, 6.382, 18.555], [1.517, 6.348, 20.142], [2.754, 0.879, 22.031], [6.981, 2.873, 20.283], [4.218, 7.878, 23.43], [4.361, 5.935, 19.538], [3.465, 6.61, 16.39], [8.518, 0.482, 19.71], [2.749, 4.384, 22.034], [0.271, 6.129, 23.794], [4.416, 1.86, 16.979], [0.224, 0.885, 21.836], [4.22, 0.878, 23.428], [9.741, 9.514, 19.695], [9.534, 2.335, 19.66], [8.002, 0.877, 22.041], [5.841, 7.777, 19.657], [3.073, 2.63, 23.844], [3.073, 6.132, 23.849], [3.049, 2.557, 13.276], [3.756, 4.344, 14.036], [6.595, 7.357, 17.776], [9.474, 7.256, 17.77], [6.718, 6.11, 20.305], [5.327, 0.199, 14.268], [4.464, 0.393, 18.451], [4.422, 3.818, 16.478], [7.519, 0.479, 13.954], [1.451, 0.794, 13.51], [1.719, 9.601, 16.115], [10.094, 4.067, 14.939], [5.893, 3.954, 14.851], [1.114, 0.942, 15.568], [0.822, 2.938, 18.416], [0.114, 8.015, 16.097], [9.81, 10.223, 15.611], [8.427, 1.107, 15.99], [6.184, 1.747, 15.879], [4.396, 9.66, 16.201], [8.003, 0.604, 17.84], [9.672, 0.216, 12.393]]}, "structure_after_r2SCAN": {"cell_angstrom": [10.5, 10.5, 29.0], "elements": "O Si Si O O Si Si O O Si O O O O O O Si Si O O O O O Si O O O O O Si O O Si Si Si O O O O O Si O Si O O Si O Si O O O O O O Si Si Si O Si O Si O O O O O Si Si Si O O O O O O O Hf O O Hf Hf O Hf O Hf O O Hf O O O Hf O O Hf O Hf O O Hf O O O O Hf O O O Hf Hf O O O Hf O Hf O Hf O O O Hf O Hf O Hf O O O Hf O O Hf O O Hf O Hf O O O Hf O O Zr O O O O Tb O O O O O Zr Tb Zr Tb Tb O Zr O O O O", "tags": "0111011010010010000011001111000001011000110100110100011000110100110110001221211212112121121222211112112222122112222121112112211212111221221121221111111111111111111111", "positions_angstrom": [[3.617, 1.126, 7.273], [0.792, 10.3, 12.194], [8.677, 1.206, 12.82], [10.286, 1.472, 10.125], [2.63, 7.328, 5.446], [6.847, 6.062, 11.515], [3.306, 0.136, 10.717], [6.095, 4.151, 5.683], [7.451, 6.921, 12.718], [1.507, 3.139, 6.069], [9.418, 0.23, 5.9], [1.823, 7.968, 9.93], [2.141, 4.634, 5.83], [0.182, 6.115, 5.892], [6.048, 2.904, 10.084], [10.441, 2.784, 5.736], [6.279, 2.517, 5.873], [1.749, 6.162, 6.222], [7.219, 9.412, 6.751], [8.988, 1.961, 7.823], [3.937, 0.614, 12.121], [7.869, 2.134, 11.731], [2.459, 2.173, 5.172], [8.832, 9.543, 6.852], [6.506, 4.569, 12.112], [4.128, 9.224, 10.291], [9.971, 7.324, 10.85], [1.915, 3.479, 11.738], [9.32, 8.074, 6.456], [2.61, 7.685, 8.542], [4.846, 8.746, 6.213], [6.202, 2.205, 7.472], [6.778, 5.261, 6.673], [7.219, 7.28, 14.266], [9.443, 6.507, 6.828], [0.978, 8.667, 12.486], [9.418, 2.153, 13.904], [1.699, 2.822, 7.664], [9.465, 6.393, 8.459], [7.808, 2.2, 5.421], [0.836, 4.669, 11.674], [5.562, 6.914, 10.966], [3.26, 8.761, 5.989], [10.484, 4.801, 10.271], [5.09, 1.649, 5.156], [9.194, 1.832, 6.198], [3.271, 1.405, 9.674], [1.019, 7.542, 11.288], [9.324, 9.931, 8.351], [7.926, 5.791, 10.377], [3.969, 6.852, 8.855], [2.619, 8.9, 7.467], [6.53, 4.688, 8.173], [1.605, 6.136, 11.844], [6.477, 2.967, 11.642], [3.077, 2.262, 8.3], [6.088, 8.315, 7.119], [6.265, 6.781, 6.629], [9.474, 6.036, 10.003], [10.205, 4.556, 12.819], [3.602, 1.123, 5.642], [5.495, 2.441, 12.824], [8.343, 5.433, 6.329], [1.749, 6.509, 7.83], [6.234, 6.203, 15.07], [6.263, 8.58, 14.458], [5.746, 3.326, 8.55], [9.582, 0.94, 8.908], [4.903, 7.839, 9.818], [5.972, 8.356, 8.752], [3.092, 10.142, 5.139], [4.138, 3.494, 8.4], [4.187, 8.173, 18.082], [0.167, 7.912, 21.49], [0.216, 9.664, 23.444], [2.047, 2.476, 19.882], [1.582, 9.662, 21.969], [1.622, 3.146, 14.698], [10.178, 2.252, 16.273], [6.83, 2.655, 21.988], [10.346, 7.594, 19.296], [5.419, 0.91, 21.499], [8.195, 5.902, 16.836], [2.276, 1.379, 17.097], [9.422, 4.406, 23.08], [1.482, 8.032, 17.769], [8.274, 9.659, 23.51], [8.611, 4.239, 19.452], [0.805, 5.714, 15.183], [7.942, 4.405, 21.701], [3.661, 1.52, 14.797], [6.83, 6.156, 21.988], [3.017, 9.66, 23.504], [8.276, 6.159, 23.51], [1.581, 2.661, 21.967], [6.859, 9.556, 19.851], [3.595, 1.219, 19.783], [2.145, 4.691, 17.407], [8.603, 7.24, 15.07], [6.834, 9.657, 21.983], [2.429, 10.095, 19.512], [7.042, 4.625, 17.985], [5.46, 2.655, 23.46], [5.415, 4.405, 21.501], [1.58, 6.162, 21.969], [2.696, 7.912, 21.685], [8.22, 4.432, 15.292], [7.945, 7.907, 21.696], [9.42, 7.908, 23.079], [5.127, 7.812, 16.138], [9.223, 6.108, 19.832], [5.416, 7.901, 21.501], [8.275, 2.655, 23.513], [9.422, 0.909, 23.078], [5.461, 6.154, 23.46], [2.856, 9.697, 17.525], [0.165, 4.41, 21.488], [5.528, 4.35, 19.316], [1.716, -0.112, 10.871], [9.602, 4.59, 17.696], [0.218, 2.661, 23.445], [2.716, 4.861, 15.418], [4.419, 2.831, 18.687], [4.163, 4.409, 23.082], [5.46, 9.658, 23.451], [2.71, 6.427, 18.232], [1.497, 6.372, 19.794], [2.699, 0.91, 21.683], [6.953, 2.922, 19.939], [4.164, 7.908, 23.082], [4.354, 5.973, 19.21], [3.483, 6.649, 16.044], [8.532, 0.523, 19.446], [2.695, 4.414, 21.686], [0.216, 6.159, 23.446], [4.433, 1.906, 16.725], [0.17, 0.915, 21.488], [4.165, 0.908, 23.08], [9.747, 9.556, 19.386], [9.516, 2.389, 19.361], [7.947, 0.908, 21.693], [5.849, 7.804, 19.326], [3.018, 2.66, 23.496], [3.018, 6.162, 23.501], [3.102, 2.542, 13.085], [3.821, 4.327, 13.761], [6.634, 7.4, 17.471], [9.523, 7.308, 17.436], [6.701, 6.122, 19.962], [5.362, 0.204, 14.038], [4.479, 0.409, 18.151], [4.448, 3.866, 16.225], [7.59, 0.471, 13.782], [1.461, 0.79, 13.29], [1.783, 9.637, 15.778], [10.132, 4.054, 14.71], [5.967, 3.95, 14.639], [1.126, 0.978, 15.33], [0.82, 3.014, 18.128], [0.192, 8.033, 15.743], [9.854, 10.258, 15.404], [8.454, 1.135, 15.762], [6.214, 1.787, 15.655], [4.432, 9.654, 15.894], [8.009, 0.626, 17.581], [9.687, 0.088, 12.198]]}, "notes_on_the_results": {"known_limit": "Where our DFT code holds a lanthanide's 4f shell in the core, it uses pslibrary's PAW files with an added f projector. That projector was set by agreement with VASP, so a repeat in VASP isn't wholly independent. "}, "run_times": ["melt and quench of 2 cells with the learned potential PET-MAD, 64 runs (166 atoms): 2,493 to 5,575 s each on 4 vCPUs (AMD EPYC, Intel Xeon).", "r²SCAN relaxation in our DFT code, 127 runs (166 atoms): 112 to 939 s each on 16 vCPUs (AMD EPYC, Intel Xeon).", "HSE06 single point in our DFT code, 4 runs (166 atoms): 434 to 899 s each on 16 vCPUs (AMD EPYC, Intel Xeon)."]}